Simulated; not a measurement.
{"formula": "La4P2Te", "space_group": "R-3m", "property": "Bader charges", "method": {"name": "r²SCAN+rVV10, with Bader's analysis of the density", "program": "our DFT code", "known_error": "In our tests on over 100 crystals, our DFT code's and VASP's mean charges of an element differed by 0.01 e in the median, and by about 0.3 e at most, in perchlorates, where our DFT code's match a calculation with all the electrons."}, "notes": ["Sites are numbered by element in the order of the structure's list, and are given only where an element's atoms differ by 0.05 e or more.", "A Bader charge is not an oxidation state: in a salt it's usually smaller, and in an alloy it also counts how the atoms share the space.", "Our own script averages the atoms' charges, and gives any maximum of the density on a bond between two like atoms of a non-metal or metalloid to those atoms.", "Electrons between the atoms, as in an electride, count as an atom's unless the density has a maximum there.", "The values leave out spin–orbit coupling.", "The remaining notes are on the crystal's structure and ground state.", "r²SCAN+rVV10 can give a metal moments that are too large, or that the real one lacks, and can choose the wrong order."], "caution": "The crystal's structure or ground state is in some doubt; see the notes after the results.", "structure": {"cell": {"a": 4.278, "c": 42.301}, "sites": [["La", "6c", 0, 0, 0.128], ["La", "6c", 0, 0, 0.2828], ["P", "6c", 0, 0, 0.4225], ["Te", "3a", 0, 0, 0]], "relaxed_in": "r²SCAN+rVV10", "starting_structure": "a calculated one from the Alexandria database"}, "values": {"mean_charges_e": {"La": 1.26, "P": -1.87, "Te": -1.31}, "charges_of_unlike_sites_e": {"La1": 0.93, "La2": 1.59}, "mean_basin_volumes_Å3": {"La": 29.3, "P": 32.7, "Te": 41.0}}, "ground_state": {"method": "r²SCAN+rVV10", "program": "our DFT code", "energy_above_hull_meV_per_atom": 53, "magnetic_order": "ferromagnetic", "kind_of_order_is_decided_in_this_method": false}, "notes_on_the_results": {"notes": ["The remaining notes are on the crystal's structure and ground state.", "The magnetic order is undecided, since the lowest states are too close to rank with confidence."]}, "run_times": {"this_property": ["Our DFT code, r²SCAN+rVV10 single point with Bader charges (7 atoms, 512 k-points, spin-polarised): 87 s on 16 vCPUs (Intel Xeon)."]}}